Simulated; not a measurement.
{"material": "amorphous SiO₂/largely crystalline HfO₂ with an oxide layer of 75% Ca and 25% Sn", "family": "dipole layers between amorphous silica and largely crystalline hafnia", "design": {"dopant": "Sn", "codopant": "Ca", "share": 75}, "added_cations_1e14_per_cm2": {"Ca": 5.44, "Sn": 1.81}, "method": "Learned potentials made this structure. NEP89 quenched the two films, and PET-MAD relaxed them, and then, with every mass set to 25 u, melted the middle of the stack at 5000 K, held it at 3200 K for 4.5 ps, cooled it to 1400 K in 9 ps and then to 100 K, and relaxed it. r²SCAN at 500 eV (PAW, Γ point, dipole correction) then relaxed it for up to 12 steps, towards 0.12 eV/Å. Atoms tagged 0 stayed where the potentials put them, and those tagged 2 moved as one body. The undoped stacks' and crystalline oxides' values were calculated beforehand in the DFT code, with the same PAW files. A threshold shift is the vacuum step of a blank, which is the same stack with a layer of HfO₂, less this stack's.", "check_against_measurements": "This method missed its check: for six elements, differences between mean shifts were 0.32 V off, where 0.25 was allowed and predicting no change gives 0.44. That supports a large change's direction, and not its size. The other quantities are unchecked. No measured shift was compared for Ca. No measured shift was compared for Sn.", "limits": "There is no silicon channel, gate metal or fixed charge, and the layer was put at the interface by hand. The potentials have no explicit long-range electrostatics. PET-MAD's energies favour large dipoles more than r²SCAN's do, so it probably exaggerates differences between layers. The slab's free faces can set its gap. The melt's height is fixed by an assumed volume for each oxide, which the added thickness mostly repeats.", "note": "This is one small glass. Its step scatters from glass to glass by 0.6 to 1.2 V, depending on the layer, so only the mean of many is a prediction. A state's shares are as the DFT code divides it among the atoms, and another division would give other shares.", "zero_of_the_shifts": "The blank only adds HfO₂ to HfO₂, which should shift nothing, yet its vacuum step lies 0.26 ± 0.05 V from that of the stack with no layer, for an unknown cause. So the zero of these shifts is unsure by about that much, and those from the blank were mostly more negative than the measured ones.", "threshold_shift_of_all_cells_V": {"mean": -0.666, "standard_error": 0.08, "cells": 123, "mean_from_the_stack_with_no_layer": -0.394}, "r2SCAN": {"vacuum_step_hafnia_less_silica_eV": -0.146, "slab_gap_eV": 3.382, "highest_filled_state_shares": {"O": 0.96, "Si": 0.0, "Hf": 0.04, "Ca": 0.0, "Sn": 0.0}, "lowest_empty_state_shares": {"O": 0.61, "Si": 0.03, "Hf": 0.08, "Ca": 0.05, "Sn": 0.23}, "threshold_shift_V": -1.206, "largest_force_left_eV_per_angstrom": 0.212, "dopants": {"Ca": {"effective_coordination_number": 4.39, "oxygen_bond_angstrom": 2.328, "share_of_its_oxygens_on_Si": 0.5, "share_of_its_oxygens_on_Hf": 0.62}, "Sn": {"effective_coordination_number": 4.42, "oxygen_bond_angstrom": 1.977, "share_of_its_oxygens_on_Si": 0.25, "share_of_its_oxygens_on_Hf": 0.62}}, "Si_O_Si_bridges": 42, "oxygens_on_one_Si": 12, "O_O_bonds": 0}, "structure_from_the_learned_potentials": {"cell_angstrom": [10.5, 10.5, 29.0], "elements": "O O O O Si O O Si O Si O Si O O O O O Si Si O O Si Si Si O Si O O O Si O O O Si Si O O O Si O Si O O Si O Si O O Si O O O O O Si O O O O O O Si O Si Si O O O Si O O Si O O Hf O O O O O Hf O Hf Hf O O O Hf Hf O Hf Hf O O Hf Hf O O O O O O O O O Hf O O Hf Hf O O O O O O O Hf O O O Hf Hf Hf O Hf Hf O O O Hf O O O Hf O O O Hf O Hf O Hf O O Ca O Ca O O Sn Sn O O O O Ca O Ca Ca Ca O", "tags": "111010101100111010101010011111110101000001110000000000011001110011110001112212122212112122222111111122121221212212112121112111222212211221112122111111111111111111", "positions_angstrom": [[2.823, 5.671, 11.709], [7.81, 8.385, 9.791], [10.342, 2.451, 12.812], [5.884, 2.443, 5.684], [4.477, 1.588, 10.776], [0.564, 1.267, 5.598], [7.668, 3.882, 11.701], [8.22, 1.629, 8.484], [9.117, 6.204, 9.585], [4.007, 5.53, 10.64], [4.979, 0.571, 7.449], [3.121, 4.092, 7.866], [7.126, 1.495, 12.464], [0.688, 9.676, 9.696], [1.431, 7.41, 13.086], [8.508, 2.124, 5.444], [9.192, 10.418, 10.999], [9.2, 8.319, 6.061], [1.602, 8.503, 9.144], [8.0, 7.351, 5.455], [5.213, 0.248, 10.164], [5.835, 0.018, 8.702], [8.438, 8.97, 11.147], [1.862, 1.843, 8.961], [3.276, 1.653, 5.815], [4.438, 8.017, 9.099], [8.309, 2.13, 10.027], [3.383, 4.882, 9.275], [9.707, 7.989, 11.581], [1.566, 5.84, 12.714], [0.216, 5.557, 11.67], [1.089, 7.148, 9.872], [7.012, 6.582, 7.732], [10.246, 6.731, 10.653], [3.934, 6.487, 6.353], [3.125, 8.876, 9.496], [9.583, 1.3, 7.68], [5.411, 6.386, 5.659], [4.66, 1.943, 6.633], [0.157, 7.94, 5.411], [6.974, 6.236, 6.13], [1.03, 10.324, 12.285], [3.208, 1.933, 9.817], [2.613, 9.233, 16.239], [1.915, 0.639, 7.869], [9.534, 1.0, 6.077], [1.792, 3.168, 7.998], [2.84, 7.321, 5.494], [8.152, 7.243, 8.692], [7.395, 0.229, 8.295], [2.162, 9.77, 5.608], [4.149, 7.168, 7.795], [7.429, 4.682, 5.812], [3.195, 5.057, 6.578], [1.643, 8.293, 5.991], [3.654, 10.474, 16.032], [4.661, 7.006, 10.335], [9.048, 9.944, 5.81], [7.467, 2.858, 7.725], [9.222, 0.012, 14.091], [5.196, 4.771, 11.386], [7.141, 2.436, 11.192], [4.41, 3.12, 7.722], [1.981, 0.748, 6.224], [6.609, 5.072, 12.191], [0.669, 1.658, 10.112], [5.666, 8.911, 8.618], [4.042, 1.51, 12.27], [7.337, 3.072, 6.117], [9.196, 7.953, 7.664], [1.437, 8.235, 7.588], [0.306, 0.189, 10.888], [2.308, 1.412, 18.085], [0.368, 8.516, 19.933], [2.143, 0.548, 23.161], [0.39, 6.947, 23.585], [6.93, 0.112, 15.809], [2.146, 9.795, 21.576], [6.637, 7.702, 15.501], [5.644, 9.802, 21.573], [9.142, 0.55, 23.158], [5.643, 7.275, 21.774], [9.143, 9.797, 19.345], [5.643, 0.552, 23.157], [8.92, 2.932, 18.084], [5.753, 2.566, 10.41], [5.643, 2.025, 21.767], [0.194, 8.834, 13.646], [7.394, 8.389, 22.057], [7.394, 4.507, 23.53], [5.643, 5.802, 23.162], [0.394, 3.135, 22.058], [3.894, 4.506, 23.533], [0.532, 3.122, 19.94], [8.488, 7.308, 16.252], [0.334, 1.898, 18.07], [0.632, 1.915, 15.957], [1.505, 9.393, 15.065], [3.601, 3.644, 19.598], [8.098, 2.526, 15.414], [0.393, 4.505, 23.53], [9.144, 7.27, 21.764], [0.446, 0.47, 19.583], [7.396, 6.949, 23.584], [9.237, 8.318, 17.84], [7.394, 3.139, 22.056], [2.143, 7.268, 21.77], [9.36, 7.762, 14.573], [3.892, 8.387, 22.06], [9.532, 4.804, 17.93], [7.393, 9.757, 23.532], [0.392, 9.754, 23.527], [7.442, 8.672, 19.993], [2.143, 2.018, 21.769], [1.94, 9.105, 17.739], [3.847, 8.702, 19.909], [3.891, 6.948, 23.588], [7.716, 1.487, 17.204], [9.144, 2.021, 21.769], [10.394, 6.274, 16.717], [2.33, 6.252, 18.348], [1.786, 4.597, 19.506], [3.892, 3.138, 22.058], [4.04, 2.518, 18.017], [1.554, 4.856, 13.924], [2.402, 10.298, 19.482], [2.143, 5.798, 23.162], [5.642, 4.553, 21.575], [3.892, 1.698, 23.585], [3.894, 9.756, 23.534], [5.398, 9.234, 15.923], [7.392, 1.699, 23.582], [9.141, 9.798, 21.574], [7.396, 0.576, 19.095], [5.809, 9.918, 19.541], [9.144, 4.548, 21.572], [0.393, 1.696, 23.588], [10.444, 5.82, 19.375], [0.641, 7.424, 18.31], [3.636, 7.948, 16.112], [9.143, 5.801, 23.156], [9.435, 0.426, 17.581], [0.394, 8.384, 22.056], [2.145, 4.547, 21.577], [5.654, 8.892, 17.864], [6.256, 4.134, 15.76], [6.238, 5.076, 13.763], [2.958, 0.532, 13.762], [3.95, 3.934, 16.643], [4.265, 0.755, 19.397], [9.805, 1.932, 14.554], [7.208, 0.04, 13.749], [7.406, 9.101, 12.352], [5.351, 9.691, 13.897], [7.87, 5.511, 16.978], [0.921, 3.956, 17.656], [9.946, 3.522, 11.112], [7.223, 6.463, 11.781], [2.066, 4.989, 16.001], [6.012, 7.492, 13.25], [4.336, 7.141, 18.359], [5.972, 2.393, 17.483]]}, "structure_after_r2SCAN": {"cell_angstrom": [10.5, 10.5, 29.0], "elements": "O O O O Si O O Si O Si O Si O O O O O Si Si O O Si Si Si O Si O O O Si O O O Si Si O O O Si O Si O O Si O Si O O Si O O O O O Si O O O O O O Si O Si Si O O O Si O O Si O O Hf O O O O O Hf O Hf Hf O O O Hf Hf O Hf Hf O O Hf Hf O O O O O O O O O Hf O O Hf Hf O O O O O O O Hf O O O Hf Hf Hf O Hf Hf O O O Hf O O O Hf O O O Hf O Hf O Hf O O Ca O Ca O O Sn Sn O O O O Ca O Ca Ca Ca O", "tags": "111010101100111010101010011111110101000001110000000000011001110011110001112212122212112122222111111122121221212212112121112111222212211221112122111111111111111111", "positions_angstrom": [[2.771, 5.81, 11.69], [7.78, 8.404, 9.743], [10.647, 2.493, 12.873], [5.884, 2.443, 5.684], [4.438, 1.572, 10.826], [0.564, 1.267, 5.598], [7.643, 3.963, 11.665], [8.22, 1.629, 8.484], [9.121, 6.21, 9.575], [3.974, 5.564, 10.654], [4.979, 0.571, 7.449], [3.121, 4.092, 7.866], [7.161, 1.592, 12.401], [0.696, 9.679, 9.644], [1.264, 7.415, 13.215], [8.508, 2.124, 5.444], [9.159, 10.466, 10.821], [9.2, 8.319, 6.061], [1.613, 8.49, 9.142], [8.0, 7.351, 5.455], [5.235, 0.274, 10.176], [5.835, 0.018, 8.702], [8.435, 9.02, 11.06], [1.862, 1.843, 8.961], [3.276, 1.653, 5.815], [4.44, 8.017, 9.097], [8.282, 2.208, 10.006], [3.356, 4.871, 9.296], [9.694, 8.034, 11.514], [1.543, 5.89, 12.745], [0.188, 5.575, 11.702], [1.086, 7.147, 9.877], [7.012, 6.582, 7.732], [10.238, 6.737, 10.652], [3.934, 6.487, 6.353], [3.128, 8.873, 9.501], [9.583, 1.3, 7.68], [5.411, 6.386, 5.659], [4.66, 1.943, 6.633], [0.157, 7.94, 5.411], [6.974, 6.236, 6.13], [0.898, 10.349, 12.239], [3.192, 1.895, 9.826], [2.436, 9.573, 16.103], [1.915, 0.639, 7.869], [9.534, 1.0, 6.077], [1.792, 3.168, 7.998], [2.84, 7.321, 5.494], [8.152, 7.243, 8.692], [7.395, 0.229, 8.295], [2.162, 9.77, 5.608], [4.149, 7.168, 7.795], [7.429, 4.682, 5.812], [3.195, 5.057, 6.578], [1.643, 8.293, 5.991], [3.461, 10.771, 15.715], [4.678, 6.993, 10.301], [9.048, 9.944, 5.81], [7.467, 2.858, 7.725], [9.179, 0.207, 14.019], [5.142, 4.802, 11.436], [7.089, 2.532, 11.139], [4.41, 3.12, 7.722], [1.981, 0.748, 6.224], [6.584, 5.168, 12.147], [0.64, 1.678, 10.08], [5.65, 8.922, 8.608], [3.937, 1.516, 12.305], [7.337, 3.072, 6.117], [9.196, 7.953, 7.664], [1.437, 8.235, 7.588], [0.272, 0.19, 10.803], [2.251, 1.904, 17.937], [0.242, 9.053, 19.818], [1.981, 1.08, 23.035], [0.229, 7.479, 23.459], [6.801, 0.378, 15.717], [1.985, 10.327, 21.45], [6.408, 7.843, 15.72], [5.482, 10.334, 21.447], [8.98, 1.082, 23.033], [5.482, 7.807, 21.648], [9.011, 10.274, 19.234], [5.481, 1.084, 23.031], [8.849, 3.303, 17.811], [5.668, 2.609, 10.428], [5.481, 2.557, 21.641], [0.042, 8.928, 13.614], [7.233, 8.921, 21.931], [7.232, 5.039, 23.404], [5.481, 6.334, 23.036], [0.233, 3.667, 21.933], [3.733, 5.038, 23.407], [0.302, 3.702, 19.753], [8.351, 7.623, 16.316], [0.258, 2.3, 17.854], [0.668, 2.103, 15.779], [1.209, 9.582, 15.052], [3.508, 4.078, 19.596], [8.024, 2.789, 15.222], [0.232, 5.037, 23.404], [8.982, 7.802, 21.638], [0.338, 0.988, 19.414], [7.235, 7.481, 23.458], [9.105, 8.74, 17.792], [7.232, 3.671, 21.93], [1.982, 7.8, 21.645], [9.018, 8.008, 14.491], [3.73, 8.919, 21.935], [9.51, 5.161, 18.007], [7.232, 10.289, 23.406], [0.23, 10.286, 23.401], [7.289, 9.173, 19.858], [1.982, 2.55, 21.643], [1.829, 9.576, 17.641], [3.702, 9.2, 19.795], [3.73, 7.48, 23.463], [7.582, 1.838, 17.045], [8.983, 2.553, 21.643], [10.274, 6.693, 16.715], [2.248, 6.73, 18.284], [1.722, 5.06, 19.396], [3.731, 3.67, 21.932], [3.959, 2.998, 17.989], [1.682, 4.885, 13.942], [2.292, 10.783, 19.368], [1.981, 6.33, 23.036], [5.481, 5.085, 21.449], [3.731, 2.23, 23.459], [3.733, 10.288, 23.408], [5.195, 9.509, 15.776], [7.23, 2.231, 23.456], [8.979, 10.33, 21.448], [7.284, 1.065, 18.966], [5.677, 10.429, 19.423], [8.982, 5.079, 21.447], [0.232, 2.228, 23.462], [10.449, 6.314, 19.365], [0.538, 7.892, 18.256], [3.43, 8.255, 16.041], [8.981, 6.333, 23.03], [9.319, 0.817, 17.416], [0.232, 8.916, 21.93], [1.984, 5.079, 21.452], [5.421, 9.434, 17.748], [6.137, 4.632, 15.846], [6.298, 5.244, 13.736], [2.271, 1.411, 13.723], [3.904, 4.544, 16.733], [4.143, 1.272, 19.335], [9.713, 2.118, 14.506], [7.197, 0.163, 13.702], [7.486, 9.224, 12.296], [5.476, 9.68, 13.791], [7.819, 5.842, 17.084], [0.862, 4.397, 17.491], [9.958, 3.514, 11.171], [7.219, 6.524, 11.667], [2.06, 5.637, 15.987], [6.362, 7.571, 13.396], [4.274, 7.577, 18.309], [5.845, 2.783, 17.317]]}, "run_times": ["melt and quench of 2 cells with the learned potential PET-MAD, 64 runs (162 atoms): 1,901 to 6,134 s each on 4 vCPUs (AMD EPYC, Intel Xeon).", "r²SCAN relaxation, 128 runs (162 atoms): 123 to 1,045 s each on 16 vCPUs (AMD EPYC, Intel Xeon).", "HSE06 single point, 4 runs (162 atoms): 644 to 1,051 s each on 16 vCPUs (Intel Xeon)."]}